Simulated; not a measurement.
{"formula": "YAgZrS4", "space_group": "Imma", "property": "spin–orbit splittings at the band edges", "method": {"name": "r²SCAN with spin–orbit coupling", "program": "dft", "known_error": "In our tests on 11 semiconductors with no atom heavier than tellurium, r²SCAN's split-off energies were typically 5% under the measured ones (in Carrier and Wei, arXiv:cond-mat/0403409), while its gaps are usually too narrow, and its spin splittings have had only one test against measurement (Sakano et al., arXiv:1205.3005)."}, "notes": ["The bands, and so the gap, were made self-consistent with spin–orbit coupling, with no atom moved.", "The crystal has an inversion, which with time reversal keeps every level twofold, so no band's spins are split.", "The remaining notes are on the crystal's structure and ground state.", "r²SCAN puts Cu's and Ag's filled d levels too high, so such a compound's gap is typically 0.6 to 1.1 eV too narrow, and can close."], "structure": {"cell": {"a": 7.612, "b": 7.895, "c": 11.025}, "sites": [["Ag", "4e", 0, 0.25, 0.6283], ["Y", "4a", 0, 0, 0], ["Zr", "4c", 0.25, 0.25, 0.25], ["S", "8h", 0, 0.0256, 0.2485], ["S", "8i", 0.243, 0.25, 0.0181]], "relaxed_in": "r²SCAN", "starting_structure": "a calculated one from the Alexandria database"}, "values": {"r²SCAN_gap_without_the_coupling_eV": 0.89, "r²SCAN_gap_with_the_coupling_eV": 0.89, "valence_top_at": "Γ", "conduction_bottom_at": "Γ", "valence_spin_splitting_meV": 0, "valence_spin_splitting_coefficient_α_eV_Å": 0, "conduction_spin_splitting_meV": 0, "conduction_spin_splitting_coefficient_α_eV_Å": 0}, "ground_state": {"method": "r²SCAN", "program": "dft", "energy_above_hull_meV_per_atom": 0, "magnetic_order": "none"}, "notes_on_the_results": {"notes": ["Without the coupling, the valence edge at Γ has three levels within 262 meV. With it, the second pair of levels there lies 151 meV lower than the first, and the third 262 meV lower. The closest fit to one threefold level has a split-off energy of under 1 meV. That doesn't count as a value, since unrelated levels can fit so small an energy by chance.", "Without the coupling, the conduction edge isn't a threefold level that lies clear of the other bands, so it gets no split-off energy."]}, "run_times": {"this_property": ["r²SCAN+SOC single point with band energies (14 atoms, 48 k-points, with a search for the band edges over many further k-points): 19 s on 16 vCPUs (AMD EPYC)."]}}